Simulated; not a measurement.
{"formula": "LiCaPaF8", "space_group": "I-4", "property": "electric field gradients and quadrupole couplings", "method": {"name": "r²SCAN", "program": "dft", "known_error": "In our tests on 74 crystals, 83 quadrupole couplings of various elements lay typically 10% from the measured ones, and within 25% four times in five, though small ones can be far off."}, "notes": ["The gradients are for atoms at rest. Vzz is the tensor's principal value of largest size. A coupling is the size of eQVzz/h, for the isotope's tabulated quadrupole moment Q (Stone, IAEA, INDC(NDS)-0833, 2021). A site's number counts its element's sites in the structure's order. The gradients are calculated with harder PAW data than usual, which can change the gradients at elements other than Pa by about a tenth.", "Spin–orbit coupling is left out, which can move the gradients at and beside Pa. In our tests it moved some heavy elements' by next to nothing, and Bi's in Bi₂Se₃ by over half.", "The remaining notes are on the crystal's structure and ground state.", "Few compounds of Pa have been made, so a missing competing phase is likelier than usual.", "Where empty 5f levels set the gap, that in r²SCAN can be far narrower than a hybrid functional's, and we haven't tested it against measurement.", "With spin–orbit coupling a gap in r²SCAN is usually too narrow, so it needn't be nearer the real one than the gap without."], "values": {"sites": {"Li": {"Vzz_1e21_V_per_m2": 0.107, "asymmetry": 0.0, "isotope": "7Li", "quadrupole_coupling_size_MHz": 0.104, "highest_NQR_line_MHz": 0.052}, "Ca": {"Vzz_1e21_V_per_m2": -0.66, "asymmetry": 0.0, "isotope": "43Ca", "quadrupole_coupling_size_MHz": 0.655, "highest_NQR_line_MHz": 0.14}, "Pa": {"Vzz_1e21_V_per_m2": -49.5, "asymmetry": 0.0, "Vzz_axis": "along c"}, "F1": {"Vzz_1e21_V_per_m2": 3.79, "asymmetry": 0.24}, "F2": {"Vzz_1e21_V_per_m2": 4.1, "asymmetry": 0.66}}}, "structure": {"cell": {"a": 5.262, "c": 10.873}, "sites": [["Li", "2a", 0, 0, 0], ["Ca", "2c", 0, 0.5, 0.25], ["Pa", "2b", 0, 0, 0.5], ["F", "8g", 0.1679, 0.2047, 0.654], ["F", "8g", 0.1733, 0.724, 0.0763]], "relaxed_in": "r²SCAN", "starting_structure": "a calculated one, made by putting other elements into a structure from the Materials Project or the Crystallography Open Database and relaxing it with the learned potential PET-OMat"}, "ground_state": {"method": "r²SCAN", "program": "dft", "energy_above_hull_meV_per_atom": 0, "magnetic_order": "none"}, "run_times": {"this_property": ["r²SCAN single point with electric field gradients (11 atoms, 245 k-points, 800 eV cutoff): 61 s on 4 vCPUs (Intel Xeon)."]}}